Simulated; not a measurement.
{"formula": "Hf4SnSb7", "space_group": "Pm", "property": "relaxed structure and formation energy", "method": {"name": "r²SCAN", "program": "dft", "known_error": "On compounds other than oxides and halides in our tests, it missed measured formation enthalpies by 0.06 eV per atom and volumes by 1.6% on average. Its competing phases and elements may have used any of our builds. Put on one zero, their energies agreed within 0.13 meV per atom in nine of ten, but about one magnetic run in fifty ended in another state."}, "notes": ["A learned potential took the relaxation's first steps, and DFT finished it. No distortion of lower symmetry was looked for, except any that an order of spins or orbitals brings, so the crystal may be unstable against one.", "The values with spin–orbit coupling rest on a further run, with no atom moved. All the others leave it out.", "The hull is built from a list of measured and predicted phases of these elements, in the same method. Most of those were relaxed by a learned potential and then loosely by DFT, which in a few left the potential's cell as it was.", "In our tests the cohesive energies of 22 transition metals missed by 0.4 eV per atom on average, and a compound carries its elements' errors in proportion.", "The states at the Fermi level are averaged over about 0.1 eV.", "A label such as Hf1 counts that element's sites, in the structure's order.", "The formation energy is relative to hcp Hf, grey Sn and rhombohedral Sb.", "Our list of phases has no other structure of this formula, so none was compared.", "r²SCAN puts grey tin, the reference for Sn, about 0.1 eV per atom too far below white tin, the metal (against the real difference in Mehl et al., arXiv:2010.07168). So a metal's formation energy can be about 0.1 eV too high for each Sn atom, as our fit to measured intermetallics also finds, with a wide scatter. That changes its energy above the hull only where elemental Sn is a competing phase."], "structure": {"cell": {"a": 7.392, "b": 3.999, "c": 9.647, "beta": 89.98}, "sites": [["Hf", "1a", 0, 0, 0], ["Hf", "1a", 0.5006, 0, 0.8186], ["Hf", "1b", 0.0243, 0.5, 0.4951], ["Hf", "1b", 0.5224, 0.5, 0.3225], ["Sn", "1a", 0.8968, 0, 0.7064], ["Sb", "1a", 0.3303, 0, 0.5104], ["Sb", "1a", 0.3949, 0, 0.1134], ["Sb", "1a", 0.8297, 0, 0.3076], ["Sb", "1b", 0.1315, 0.5, 0.2049], ["Sb", "1b", 0.1876, 0.5, 0.8076], ["Sb", "1b", 0.6391, 0.5, 0.6153], ["Sb", "1b", 0.6931, 0.5, 0.0085]], "relaxed_in": "r²SCAN", "before_relaxation": {"source": "a guess, made by putting other elements into another crystal's structure, and relaxing or resizing it with learned potentials", "space_group": "Pm", "cell": {"a": 7.397, "b": 3.993, "c": 9.646, "beta": 90.12}, "sites": [["Hf", "1a", 0, 0, 0], ["Hf", "1a", 0.4981, 0, 0.8173], ["Hf", "1b", 0.0189, 0.5, 0.4921], ["Hf", "1b", 0.5152, 0.5, 0.3239], ["Sn", "1a", 0.8988, 0, 0.7059], ["Sb", "1a", 0.3233, 0, 0.5113], ["Sb", "1a", 0.3948, 0, 0.1127], ["Sb", "1a", 0.8231, 0, 0.3073], ["Sb", "1b", 0.1274, 0.5, 0.2037], ["Sb", "1b", 0.1884, 0.5, 0.8088], ["Sb", "1b", 0.6383, 0.5, 0.6139], ["Sb", "1b", 0.6925, 0.5, 0.006]]}}, "values": {"formation_energy_eV_per_atom": -0.449, "energy_above_hull_meV_per_atom": 12, "cohesive_energy_eV_per_atom": 4.33, "band_gap_eV": 0.0, "states_at_fermi_level_per_eV_per_atom": 0.27, "unenhanced_sommerfeld_coefficient_mJ_per_K2_per_mol_of_atoms": 0.64, "density_g_per_cm3": 9.81, "volume_Å3_per_atom": 23.76, "magnetic_order": "none", "formation_energy_with_spin_orbit_eV_per_atom": -0.448, "band_gap_with_spin_orbit_eV": 0.0, "states_at_fermi_level_with_spin_orbit_per_eV_per_atom": 0.28, "dimensions_of_bonding": 3, "is_polar": true, "nearest_neighbours_Å": {"Sn–Sb": 2.9, "Hf–Sb": 2.91, "Hf–Sn": 2.93}, "neighbours": {"Hf1 and Hf2": "1 Sn at 2.93 to 3.12 Å and 8 Sb at 2.95 to 3.23 Å", "Hf3": "7 Sb at 2.91 to 3.25 Å and 2 Sn at 3.01 Å", "Hf4": "9 Sb at 2.95 to 3.28 Å", "Sn": "4 Sb (2 at 2.90 and 2 at 3.09 Å) and 4 Hf (1 at 2.93, 2 at 3.01 and 1 at 3.12 Å)", "Sb1, Sb3 and Sb7": "5 Hf at 3.02 to 3.28 Å and 2 Sb at 3.14 to 3.20 Å", "Sb2 and Sb4": "4 Sb at 2.93 to 3.15 Å and 4 Hf at 2.91 to 3.12 Å", "Sb5": "5 Hf (4 at 3.06 and 1 at 3.25 Å) and 2 Sn at 3.09 Å", "Sb6": "2 Sn at 2.90 Å, 4 Hf (1 at 2.95, 2 at 2.98 and 1 at 3.07 Å) and 2 Sb at 3.20 Å"}, "shortest_distances_of_other_pairs_Å": {"Hf–Hf": 4.0, "Sn–Sn": 4.0}, "lowest_mixture_of_other_formulas": [{"formula": "Hf5Sb9", "space_group": "P4/n", "share_of_atoms": 0.875, "formation_energy_eV_per_atom": -0.498, "structure_is_from": "the Materials Project"}, {"formula": "Sn", "share_of_atoms": 0.083}, {"formula": "HfSb", "space_group": "Cmcm", "share_of_atoms": 0.042, "formation_energy_eV_per_atom": -0.624, "structure_is_from": "the Materials Project"}], "energy_above_that_mixture_meV_per_atom": 12}, "notes_on_the_results": {"notes": ["The relaxed crystal is itself among the listed phases, one built by analogy with a form of Hf₄GeSb₇.", "No lower state came from starting with parallel spins."]}, "run_times": {"relaxation_and_ground_state": ["The learned potential PET-MAD, first guess at the structure, which DFT may not use (12 atoms): 10 s on 4 vCPUs (Intel Xeon).", "r²SCAN single point, 2 runs (12 atoms): 32 s (120 k-points, light settings) and 34 s (36 k-points, spin-polarised) on 4 vCPUs (AMD EPYC).", "r²SCAN single point, 3 runs (12 atoms): from 21 s (120 k-points, spin-polarised, light settings) to 26 s (320 k-points) on 16 vCPUs (AMD EPYC), summing to 70 s.", "r²SCAN relaxation (12 atoms, 140 k-points, 6 steps): 30 s on 16 vCPUs (AMD EPYC).", "r²SCAN single point with band energies (12 atoms, 168 k-points, bands at 226 k-points): 50 s on 16 vCPUs (AMD EPYC).", "r²SCAN single point with density of states (12 atoms, 72 k-points, 576-point k-mesh for the density of states): 35 s on 16 vCPUs (AMD EPYC).", "r²SCAN+SOC single point with density of states (12 atoms, 72 k-points, 576-point k-mesh for the density of states): 1.8 min on 16 vCPUs (AMD EPYC).", "Together these used 83 vCPU-minutes."]}}